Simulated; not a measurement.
{"formula": "TiCoPt2", "space_group": "P4/mmm", "property": "magnetocrystalline anisotropy and orbital moments", "method": {"name": "r²SCAN with spin–orbit coupling, in the projected form, by second variation, summed by tetrahedra", "program": "dft", "known_error": "On 20 ferromagnetic metals in our tests, given their measured structures and orders, it had the measured easy direction for 16 and the anisotropy constant within a factor of two for 10, but another order can reverse its sign. r²SCAN has no unique form for spins that can tilt. On 60 random magnets with small cells, in the DFT code but with smearing, older PAW data and coarser k-meshes, the spin–orbit part in its multicollinear form, which we trust less, differed from the projected form's by a median of 21%, and had the other sign for 6. In the projected form, second variation came within 10% of self-consistent runs for 56 of the 58 of those that had both."}, "notes": ["In the calculated order, spins are opposed in all of the Co–Co pairs at 3.78 Å and in none at 3.85 Å. The real crystal's pattern can be another.", "The anisotropy is for 0 K, and includes the dipolar energy. We haven't tested the orbital moments against measurements.", "The remaining notes are on the crystal's structure and ground state.", "r²SCAN can give a metal moments that are too large, or that the real one lacks, and can choose the wrong order."], "caution": "Some of these results are doubtful; see the notes after them.", "structure": {"cell": {"a": 3.852, "c": 3.782}, "sites": [["Ti", "1a", 0, 0, 0], ["Co", "1c", 0.5, 0.5, 0], ["Pt", "2e", 0, 0.5, 0.5]], "relaxed_in": "r²SCAN", "starting_structure": "a calculated one from the Alexandria database"}, "values": {"anisotropy_constant_MJ_per_m3": -0.33, "anisotropy_energy_meV_per_magnetic_atom": -0.12, "easy_plane_at_right_angles_to": "c", "direction_is_clear_of_the_k_point_error": true, "orbital_moments_μB": {"spins along c": {"Ti": -0.01, "Co": 0.055}, "spins along a": {"Ti": 0.011, "Co": 0.044}}}, "ground_state": {"method": "r²SCAN", "program": "dft", "energy_above_hull_meV_per_atom": 0, "magnetic_order": "antiferromagnetic"}, "notes_on_the_results": {"notes": ["Spin–orbit coupling is added to the collinear state by second variation. In r²SCAN the spin moments within atomic spheres are Ti ±0.08, Co ±1.76 μB.", "The spins lie in the plane at right angles to c. Along c they cost 0.115 meV per magnetic atom more, so K = −0.329 MJ/m³, to within about 0.035 from the k-points and how they are summed.", "In meV per magnetic atom, the energy along a less that along c is made of −0.122 from spin–orbit coupling in second variation with smearing, +0.022 from removing the smearing and −0.014 from the dipolar fields between the atoms (without a sample's shape). Half the change in each element's spin–orbit energy is Ti +0.066, Co +0.207, Pt −0.260. That splits what two elements cause together equally between them, and would add up to the first part if second order were exact. Here the shares add up to +0.013, which is far from it, so they are at best a rough guide to which element causes the anisotropy.", "Orbital moments are means over a site's atoms, projected on orthogonalised (Löwdin) atomic orbitals, in second variation, and positive where parallel to the atom's spin.", "The elements' parts nearly cancel, so second variation may be far off a self-consistent result.", "The dipolar part is summed over the spin density of the run without spin–orbit coupling. It leaves out each atom's field on itself, taking an atom to be all the points that lie nearest to it.", "In its projected form, r²SCAN sees the spin density only along the direction that is being tested, so a tilt of the spins away from that direction has no exchange field.", "By the DFT code's own check, second variation's spin–orbit part may be off even in sign, through terms of higher order in the coupling or too coarse a k-mesh.", "The finest k-mesh has 3,456 points. The directions' energies are summed on it by tetrahedra, which have no smearing but converge more slowly with the k-mesh. The density, the spin and orbital moments and the elements' shares have a Gaussian smearing of 0.1 eV. The PAW data and the cutoff, of 627 eV, are the defaults of the DFT code."]}, "run_times": {"this_property": ["r²SCAN single point (8 atoms, 432 k-points, spin-polarised): 33 s on 4 vCPUs (Intel Xeon).", "NumPy and SciPy, dipolar sum over the spin density: 6 s on 4 vCPUs (Intel Xeon).", "r²SCAN single point with force-theorem magnetic anisotropy, continued from the converged state (8 atoms, 432 k-points, 3,456-point k-mesh for the non-self-consistent bands, spin-polarised): 4.9 min on 4 vCPUs (Intel Xeon).", "Together these used 22 vCPU-minutes."]}}